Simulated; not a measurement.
{"formula": "CaPdAuSi2", "space_group": "I-4m2", "property": "electric field gradients and quadrupole couplings", "method": {"name": "r²SCAN", "program": "our DFT code", "known_error": "These runs use's own PAW data, which differ from the ground state's."}, "notes": ["The gradients are for atoms at rest. Vzz is the tensor's principal value of largest size. A coupling is the size of eQVzz/h, for the isotope's tabulated quadrupole moment Q (Stone, IAEA, INDC(NDS)-0833, 2021).", "Spin–orbit coupling is left out, which can move the gradients at and beside Au. In our tests it moved some heavy elements' by next to nothing, and Bi's in Bi₂Se₃ by over half."], "caution": "Some of these results are doubtful; see the notes after them.", "structure": {"cell": {"a": 4.269, "c": 9.912}, "sites": [["Ca", "2a", 0, 0, 0], ["Pd", "2c", 0, 0.5, 0.25], ["Au", "2d", 0, 0.5, 0.75], ["Si", "4e", 0, 0, 0.3819]], "relaxed_in": "r²SCAN", "starting_structure": "a calculated one from the Open Quantum Materials Database"}, "values": {"sites": {"Ca": {"Vzz_1e21_V_per_m2": -0.11, "asymmetry": 0.0, "isotope": "43Ca", "quadrupole_coupling_size_MHz": 0.104, "highest_NQR_line_MHz": 0.022}, "Pd": {"Vzz_1e21_V_per_m2": 1.18, "asymmetry": 0.0, "isotope": "105Pd", "quadrupole_coupling_size_MHz": 18.9, "highest_NQR_line_MHz": 5.67}, "Au": {"Vzz_1e21_V_per_m2": 1.64, "asymmetry": 0.0, "Vzz_axis": "along c", "isotope": "197Au", "quadrupole_coupling_size_MHz": 21.7, "highest_NQR_line_MHz": 10.8}, "Si": {"Vzz_1e21_V_per_m2": -0.56, "asymmetry": 0.25}}}, "ground_state": {"method": "r²SCAN", "program": "our DFT code", "energy_above_hull_meV_per_atom": 0, "magnetic_order": "none"}, "notes_on_the_results": {"notes": ["At Au, a coarser mesh of k-points changes the gradient by 6%.", "By Löwdin's projections in our DFT code, Au's d orbitals hold 9.55 electrons, and dxy + dx²−y² − (dxz + dyz)/2 − dz² is 0.00, with z along the axis of Vzz. These counts move charge from anions to cations, so they compare only between sites with like neighbours, and to about 0.03 electron. A positive imbalance makes Vzz more positive, but uneven p orbitals, which aren't counted, often outweigh it.", "The gradient at Pd is what is left of large parts that cancel. In our repeats of gradients over 0.3 × 10²¹ V/m² that passed our other checks, our DFT code's and VASP's sizes differed by over a quarter at 3 of 36 sites of Pd.", "The gradient at Au is less sure than the known error says. Those of linear gold(I) were 11 to 38% too small, and those of square-planar gold(III) up to 1.9 mm/s off, most of all where the measured one is near zero.", "At Ca, Pd and Si, a coarser mesh of k-points may change the gradient by up to a quarter, or by 0.04 × 10²¹ V/m² where it is small."]}, "run_times": {"this_property": ["Our DFT code, r²SCAN single point with electric field gradients (5 atoms, 4,500 k-points): 94 s on 4 vCPUs (Intel Xeon).", "Our DFT code, r²SCAN single point with electric field gradients on a coarser k-mesh as a check (5 atoms, 2,025 k-points): 25 s on 4 vCPUs (Intel Xeon).", "Our DFT code, r²SCAN single point (5 atoms, 972 k-points): 14 s on 4 vCPUs (AMD EPYC).", "Together these used 8.9 vCPU-minutes."]}}